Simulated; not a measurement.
{"formula": "BaSr2Sb2", "space_group": "P-3m1", "property": "dielectric response", "method": {"name": "r²SCAN perturbation theory for the field, and r²SCAN+rVV10 finite displacements for the vibrations, at 0 K", "program": "dft", "known_error": "In our tests against measurements, in r²SCAN, electronic permittivities of main-group and closed-shell compounds were typically 4% too high (65 crystals), and static ones under 20 were 4% off (85, mostly measured at room temperature)."}, "notes": ["In our tests on crystals that have gaps under 1.5 eV and no Pb or Bi, the electronic permittivity was up to 40% off.", "The indices and the reflectance, at normal incidence, hold well below the gap and above the vibrations, and the polarisability is by Clausius and Mossotti's relation. A single permittivity is a mean over directions, and the single index and the reflectance follow from the mean electronic permittivity. The principal indices are listed lowest first, and the birefringence is their spread.", "Tensors have x along a and y in the plane of a and b, and a Born tensor is that of the atom at its site's listed position, with a row for each direction of the field.", "The listed frequencies are harmonic, at Γ and transverse, with each degenerate set given once. Stability away from Γ wasn't calculated.", "The values leave out spin–orbit coupling.", "The remaining notes are on the crystal's structure and ground state.", "The gap in r²SCAN+rVV10 is typically 20 to 30% too narrow, by our tests."], "values": {"static_permittivity": 13.2, "electronic_permittivity": 6.95, "ionic_permittivity": 6.28, "refractive_index": 2.64, "principal_refractive_indices": [2.613, 2.613, 2.683], "birefringence": 0.07, "reflectance_below_the_gap": 0.202, "electronic_polarisability_Å3_per_formula_unit": 33.4, "static_permittivity_tensor": [[12.5, 0, 0], [0, 12.5, 0], [0, 0, 14.6]], "electronic_permittivity_tensor": [[6.83, 0, 0], [0, 6.83, 0], [0, 0, 7.2]], "born_charges_e": [{"site": "Ba", "mean": 2.41, "tensor": [[2.68, 0, 0], [0, 2.68, 0], [0, 0, 1.88]]}, {"site": "Sr", "mean": 1.88, "tensor": [[1.76, 0, 0], [0, 1.76, 0], [0, 0, 2.12]]}, {"site": "Sb", "mean": -3.09, "tensor": [[-3.1, 0, 0], [0, -3.1, 0], [0, 0, -3.06]]}], "infrared_active_frequencies_cm-1": [72, 90, 108, 134], "permittivity_that_each_adds": [1.92, 1.87, 0.6, 1.89], "other_optical_frequencies_cm-1": [66, 97, 105, 138], "highest_polar_longitudinal_frequency_cm-1": 162}, "structure": {"cell": {"a": 5.442, "c": 8.195}, "sites": [["Ba", "1a", 0, 0, 0], ["Sr", "2d", "1/3", "2/3", 0.3485], ["Sb", "2d", "1/3", "2/3", 0.765]], "relaxed_in": "r²SCAN+rVV10", "starting_structure": "a calculated one, made by putting other elements into a structure from the Materials Project or the Crystallography Open Database and relaxing it with the learned potential PET-OMat"}, "ground_state": {"method": "r²SCAN+rVV10", "program": "dft", "energy_above_hull_meV_per_atom": 7, "magnetic_order": "none"}, "notes_on_the_results": {"notes": ["Of the 6.28 that the ions add to the mean permittivity, 1.92 comes from the vibration at 72 cm⁻¹ (kinetic energy 75% Ba, 13% Sb and 11% Sr), 1.89 from that at 134 cm⁻¹ (57% Sr and 43% Sb) and 1.87 from that at 90 cm⁻¹ (50% Ba and 47% Sb). The polar vibrations' mean frequency, weighted by what each adds and taken over inverse squares, is 91 cm⁻¹.", "The lowest optical vibration's kinetic energy is 65% Sb and 35% Sr, and the highest one's 65% Sr and 35% Sb.", "The structure's symmetry forbids piezoelectricity."]}, "run_times": {"this_property": ["r²SCAN+rVV10 finite-difference Γ-point phonons with their ground state (5 atoms, 100 k-points): 6.5 min on 4 vCPUs (AMD EPYC 7R43).", "r²SCAN DFPT permittivity and Born charges with their ground state (5 atoms, 100 k-points, 144-point k-mesh for the field's response in a reduced basis): 3.2 min on 4 vCPUs (Intel Xeon 6975P-C).", "Together these used 39 vCPU-minutes."]}}